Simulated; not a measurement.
{"formula": "PrScO3", "space_group": "Pnma", "property": "shifts of the vibrations at Γ with pressure", "method": {"name": "harmonic modes at Γ, from force constants by perturbation theory in r²SCAN, in cells with 2% less and more volume, with the shape and atoms relaxed", "program": "Our DFT code, with our own scripts for the modes and their slopes", "known_error": "In our tests on 14 insulators without moments, half of 62 measured slopes, all under 10 cm⁻¹ per GPa, were met within 0.4, and nine in ten within 1.1."}, "notes": ["A Grüneisen parameter is −d ln ν/d ln V, and a slope is that times the frequency over the bulk modulus, both at zero pressure and 0 K.", "In our tests, two codes' Grüneisen parameters differed by up to 0.15 for lines above 170 cm⁻¹, and mostly by up to 0.4 for those from 90 to 150, and none under 90 was compared. For a line near 90 cm⁻¹ that pressure softens fast, they were −5.9 and −4.4.", "Polar modes are taken at their transverse frequencies.", "Our tests of these vibrations against measurement had no crystal with a partly filled 4f shell in the core.", "The remaining notes are on the crystal's structure and ground state.", "Pr is calculated as trivalent, with its 4f electrons held in the core, so their moment and levels are left out. Its PAW file is pslibrary's, regenerated with an added f projector that was set by agreement with VASP.", "Pr's filled 4f level can really lie above the anions' bands, and narrow the gap greatly.", "The gap in r²SCAN is usually too narrow, unless a real 4f level lies inside it."], "structure": {"cell": {"a": 5.812, "b": 8.054, "c": 5.618}, "sites": [["Pr", "4c", 0.0536, 0.25, 0.4855], ["Sc", "4a", 0, 0, 0], ["O", "4c", 0.4638, 0.25, 0.603], ["O", "8d", 0.2023, 0.5548, 0.7017]], "relaxed_in": "r²SCAN", "starting_structure": "a measured one from the Crystallography Open Database"}, "values": {"highest_mode_slope_cm-1_per_GPa": 5.9, "highest_mode_gruneisen_parameter": 1.51, "least_gruneisen_parameter_of_modes_from_50_cm-1": 0.5, "modes": [{"frequency_cm-1": 93, "symmetry": "Au", "allowed_in": "neither Raman nor infrared", "gruneisen_parameter": 1.5, "slope_cm-1_per_GPa": 0.8, "kinetic_energy_and_motion": "Pr 84%"}, {"frequency_cm-1": 108, "symmetry": "B3u", "allowed_in": "infrared", "gruneisen_parameter": 1.7, "slope_cm-1_per_GPa": 1.1, "kinetic_energy_and_motion": "Pr 82%"}, {"frequency_cm-1": 112, "symmetry": "Ag", "allowed_in": "Raman", "gruneisen_parameter": 1.0, "slope_cm-1_per_GPa": 0.7, "kinetic_energy_and_motion": "Pr 95%"}, {"frequency_cm-1": 115, "symmetry": "B1u", "allowed_in": "infrared", "gruneisen_parameter": 1.4, "slope_cm-1_per_GPa": 1.0, "kinetic_energy_and_motion": "Pr 84%"}, {"frequency_cm-1": 117, "symmetry": "B2g", "allowed_in": "Raman", "gruneisen_parameter": 1.2, "slope_cm-1_per_GPa": 0.8, "kinetic_energy_and_motion": "Pr 98%"}, {"frequency_cm-1": 129, "symmetry": "B3g", "allowed_in": "Raman", "gruneisen_parameter": 2.7, "slope_cm-1_per_GPa": 2.0, "kinetic_energy_and_motion": "Pr 93%"}, {"frequency_cm-1": 131, "symmetry": "Ag", "allowed_in": "Raman", "gruneisen_parameter": 2.2, "slope_cm-1_per_GPa": 1.6, "kinetic_energy_and_motion": "Pr 77%, O 23%"}, {"frequency_cm-1": 144, "symmetry": "B1g", "allowed_in": "Raman", "gruneisen_parameter": 2.1, "slope_cm-1_per_GPa": 1.8, "kinetic_energy_and_motion": "Pr 77%, O 23%"}, {"frequency_cm-1": 154, "symmetry": "B2u", "allowed_in": "infrared", "gruneisen_parameter": 2.7, "slope_cm-1_per_GPa": 2.4, "kinetic_energy_and_motion": "O 63%, Pr 23%"}, {"frequency_cm-1": 157, "symmetry": "B2g", "allowed_in": "Raman", "gruneisen_parameter": 1.6, "slope_cm-1_per_GPa": 1.4, "kinetic_energy_and_motion": "Pr 98%"}, {"frequency_cm-1": 170, "symmetry": "Au", "allowed_in": "neither Raman nor infrared", "gruneisen_parameter": 1.53, "slope_cm-1_per_GPa": 1.5, "kinetic_energy_and_motion": "O 52%, Sc 35%"}, {"frequency_cm-1": 171, "symmetry": "B1u", "allowed_in": "infrared", "gruneisen_parameter": 2.18, "slope_cm-1_per_GPa": 2.2, "kinetic_energy_and_motion": "O 54%, Pr 31%, Sc 15%"}, {"frequency_cm-1": 191, "symmetry": "B2u", "allowed_in": "infrared", "gruneisen_parameter": 0.96, "slope_cm-1_per_GPa": 1.1, "kinetic_energy_and_motion": "Sc 74%, O 15%"}, {"frequency_cm-1": 195, "symmetry": "B3u", "allowed_in": "infrared", "gruneisen_parameter": 1.97, "slope_cm-1_per_GPa": 2.2, "kinetic_energy_and_motion": "O 39%, Pr 37%, Sc 24%"}, {"frequency_cm-1": 201, "symmetry": "B1g", "allowed_in": "Raman", "gruneisen_parameter": 0.82, "slope_cm-1_per_GPa": 1.0, "kinetic_energy_and_motion": "O 86%"}, {"frequency_cm-1": 228, "symmetry": "Ag", "allowed_in": "Raman", "gruneisen_parameter": 1.17, "slope_cm-1_per_GPa": 1.6, "kinetic_energy_and_motion": "O 73%, Pr 27%"}, {"frequency_cm-1": 230, "symmetry": "Au", "allowed_in": "neither Raman nor infrared", "gruneisen_parameter": 0.77, "slope_cm-1_per_GPa": 1.0, "kinetic_energy_and_motion": "Sc 91%"}, {"frequency_cm-1": 239, "symmetry": "B3u", "allowed_in": "infrared", "gruneisen_parameter": 1.95, "slope_cm-1_per_GPa": 2.7, "kinetic_energy_and_motion": "O 54%, Sc 44%"}, {"frequency_cm-1": 254, "symmetry": "Au", "allowed_in": "neither Raman nor infrared", "gruneisen_parameter": 0.97, "slope_cm-1_per_GPa": 1.4, "kinetic_energy_and_motion": "O 55%, Sc 45%"}, {"frequency_cm-1": 260, "symmetry": "B2g", "allowed_in": "Raman", "gruneisen_parameter": 0.5, "slope_cm-1_per_GPa": 0.8, "kinetic_energy_and_motion": "O 98%"}, {"frequency_cm-1": 279, "symmetry": "B1u", "allowed_in": "infrared", "gruneisen_parameter": 1.45, "slope_cm-1_per_GPa": 2.4, "kinetic_energy_and_motion": "Sc 53%, O 43%"}, {"frequency_cm-1": 283, "symmetry": "B3u", "allowed_in": "infrared", "gruneisen_parameter": 0.68, "slope_cm-1_per_GPa": 1.1, "kinetic_energy_and_motion": "O 73%, Sc 25%"}, {"frequency_cm-1": 287, "symmetry": "B1u", "allowed_in": "infrared", "gruneisen_parameter": 1.07, "slope_cm-1_per_GPa": 1.8, "kinetic_energy_and_motion": "O 58%, Sc 34%"}, {"frequency_cm-1": 296, "symmetry": "B2u", "allowed_in": "infrared", "gruneisen_parameter": 1.4, "slope_cm-1_per_GPa": 2.4, "kinetic_energy_and_motion": "Sc 72%, O 27%"}, {"frequency_cm-1": 298, "symmetry": "B3g", "allowed_in": "Raman", "gruneisen_parameter": 0.88, "slope_cm-1_per_GPa": 1.5, "kinetic_energy_and_motion": "O 93%"}, {"frequency_cm-1": 306, "symmetry": "Ag", "allowed_in": "Raman", "gruneisen_parameter": 0.74, "slope_cm-1_per_GPa": 1.3, "kinetic_energy_and_motion": "O 100%"}, {"frequency_cm-1": 323, "symmetry": "Au", "allowed_in": "neither Raman nor infrared", "gruneisen_parameter": 1.63, "slope_cm-1_per_GPa": 3.1, "kinetic_energy_and_motion": "O 68%, Sc 31%"}, {"frequency_cm-1": 328, "symmetry": "B1u", "allowed_in": "infrared", "gruneisen_parameter": 0.98, "slope_cm-1_per_GPa": 1.9, "kinetic_energy_and_motion": "O 62%, Sc 36%"}, {"frequency_cm-1": 330, "symmetry": "B3u", "allowed_in": "infrared", "gruneisen_parameter": 1.87, "slope_cm-1_per_GPa": 3.6, "kinetic_energy_and_motion": "Sc 57%, O 42%"}, {"frequency_cm-1": 331, "symmetry": "B2u", "allowed_in": "infrared", "gruneisen_parameter": 1.78, "slope_cm-1_per_GPa": 3.4, "kinetic_energy_and_motion": "O 67%, Sc 29%"}, {"frequency_cm-1": 340, "symmetry": "B2g", "allowed_in": "Raman", "gruneisen_parameter": 1.23, "slope_cm-1_per_GPa": 2.5, "kinetic_energy_and_motion": "O 98%"}, {"frequency_cm-1": 345, "symmetry": "B3u", "allowed_in": "infrared", "gruneisen_parameter": 1.59, "slope_cm-1_per_GPa": 3.2, "kinetic_energy_and_motion": "O 54%, Sc 35%"}, {"frequency_cm-1": 359, "symmetry": "B1g", "allowed_in": "Raman", "gruneisen_parameter": 1.82, "slope_cm-1_per_GPa": 3.8, "kinetic_energy_and_motion": "O 93%"}, {"frequency_cm-1": 365, "symmetry": "Au", "allowed_in": "neither Raman nor infrared", "gruneisen_parameter": 1.58, "slope_cm-1_per_GPa": 3.4, "kinetic_energy_and_motion": "Sc 81%, O 17%; stretches Sc–O"}, {"frequency_cm-1": 365, "symmetry": "B2u", "allowed_in": "infrared", "gruneisen_parameter": 1.61, "slope_cm-1_per_GPa": 3.4, "kinetic_energy_and_motion": "Sc 83%, O 16%; stretches Sc–O"}, {"frequency_cm-1": 372, "symmetry": "B1u", "allowed_in": "infrared", "gruneisen_parameter": 1.83, "slope_cm-1_per_GPa": 4.0, "kinetic_energy_and_motion": "Sc 59%, O 38%; stretches Sc–O"}, {"frequency_cm-1": 373, "symmetry": "Ag", "allowed_in": "Raman", "gruneisen_parameter": 1.27, "slope_cm-1_per_GPa": 2.8, "kinetic_energy_and_motion": "O 98%"}, {"frequency_cm-1": 395, "symmetry": "B1u", "allowed_in": "infrared", "gruneisen_parameter": 1.44, "slope_cm-1_per_GPa": 3.3, "kinetic_energy_and_motion": "Sc 58%, O 38%; stretches Sc–O"}, {"frequency_cm-1": 422, "symmetry": "B3u", "allowed_in": "infrared", "gruneisen_parameter": 1.22, "slope_cm-1_per_GPa": 3.0, "kinetic_energy_and_motion": "O 50%, Sc 46%; stretches Sc–O"}, {"frequency_cm-1": 430, "symmetry": "B3g", "allowed_in": "Raman", "gruneisen_parameter": 1.18, "slope_cm-1_per_GPa": 3.0, "kinetic_energy_and_motion": "O 100%"}, {"frequency_cm-1": 433, "symmetry": "B2g", "allowed_in": "Raman", "gruneisen_parameter": 0.99, "slope_cm-1_per_GPa": 2.5, "kinetic_energy_and_motion": "O 99%"}, {"frequency_cm-1": 434, "symmetry": "Ag", "allowed_in": "Raman", "gruneisen_parameter": 1.23, "slope_cm-1_per_GPa": 3.1, "kinetic_energy_and_motion": "O 100%"}, {"frequency_cm-1": 451, "symmetry": "Au", "allowed_in": "neither Raman nor infrared", "gruneisen_parameter": 3.15, "slope_cm-1_per_GPa": 8.3, "kinetic_energy_and_motion": "O 91%; stretches Sc–O"}, {"frequency_cm-1": 458, "symmetry": "B1u", "allowed_in": "infrared", "gruneisen_parameter": 0.89, "slope_cm-1_per_GPa": 2.4, "kinetic_energy_and_motion": "O 90%"}, {"frequency_cm-1": 463, "symmetry": "B2u", "allowed_in": "infrared", "gruneisen_parameter": 2.31, "slope_cm-1_per_GPa": 6.2, "kinetic_energy_and_motion": "O 96%; stretches Sc–O"}, {"frequency_cm-1": 474, "symmetry": "B3g", "allowed_in": "Raman", "gruneisen_parameter": 2.54, "slope_cm-1_per_GPa": 7.0, "kinetic_energy_and_motion": "O 100%; stretches Sc–O"}, {"frequency_cm-1": 478, "symmetry": "B1g", "allowed_in": "Raman", "gruneisen_parameter": 2.27, "slope_cm-1_per_GPa": 6.3, "kinetic_energy_and_motion": "O 100%; stretches Sc–O"}, {"frequency_cm-1": 480, "symmetry": "B3u", "allowed_in": "infrared", "gruneisen_parameter": 1.89, "slope_cm-1_per_GPa": 5.3, "kinetic_energy_and_motion": "O 96%; stretches Sc–O"}, {"frequency_cm-1": 481, "symmetry": "B2u", "allowed_in": "infrared", "gruneisen_parameter": 2.45, "slope_cm-1_per_GPa": 6.9, "kinetic_energy_and_motion": "O 96%; stretches Sc–O"}, {"frequency_cm-1": 485, "symmetry": "Ag", "allowed_in": "Raman", "gruneisen_parameter": 2.06, "slope_cm-1_per_GPa": 5.8, "kinetic_energy_and_motion": "O 100%; stretches Sc–O"}, {"frequency_cm-1": 485, "symmetry": "Au", "allowed_in": "neither Raman nor infrared", "gruneisen_parameter": 2.04, "slope_cm-1_per_GPa": 5.8, "kinetic_energy_and_motion": "O 96%; stretches Sc–O"}, {"frequency_cm-1": 504, "symmetry": "B2g", "allowed_in": "Raman", "gruneisen_parameter": 0.89, "slope_cm-1_per_GPa": 2.6, "kinetic_energy_and_motion": "O 100%"}, {"frequency_cm-1": 511, "symmetry": "B1u", "allowed_in": "infrared", "gruneisen_parameter": 1.58, "slope_cm-1_per_GPa": 4.7, "kinetic_energy_and_motion": "O 95%; stretches Sc–O"}, {"frequency_cm-1": 537, "symmetry": "B3u", "allowed_in": "infrared", "gruneisen_parameter": 0.87, "slope_cm-1_per_GPa": 2.7, "kinetic_energy_and_motion": "O 67%, Sc 33%"}, {"frequency_cm-1": 614, "symmetry": "B1g", "allowed_in": "Raman", "gruneisen_parameter": 1.72, "slope_cm-1_per_GPa": 6.2, "kinetic_energy_and_motion": "O 98%; stretches Sc–O"}, {"frequency_cm-1": 653, "symmetry": "B2g", "allowed_in": "Raman", "gruneisen_parameter": 1.4, "slope_cm-1_per_GPa": 5.3, "kinetic_energy_and_motion": "O 100%; stretches Sc–O"}, {"frequency_cm-1": 670, "symmetry": "B3g", "allowed_in": "Raman", "gruneisen_parameter": 1.51, "slope_cm-1_per_GPa": 5.9, "kinetic_energy_and_motion": "O 100%; stretches Sc–O"}], "bulk_modulus_GPa": 172, "percent_change_of_axes_for_1_percent_of_volume": {"a": 0.33, "b": 0.37, "c": 0.29}}, "ground_state": {"method": "r²SCAN", "program": "our DFT code", "energy_above_hull_meV_per_atom": 0, "magnetic_order_without_4f_moments": "none"}, "notes_on_the_results": {"notes": ["A separate calculation of its harmonic spectrum, by frozen waves, found no imaginary mode at its own wavevectors."]}, "run_times": {"this_property": ["Our DFT code, r²SCAN relaxation in a fixed cell, 8 runs (20 atoms, 150 k-points): from 9 s (1 step) to 27 s (4 steps) on 16 vCPUs (AMD EPYC), summing to 2.3 min.", "Our DFT code, r²SCAN DFPT Γ-point phonons with their ground state, 3 runs (20 atoms, 36 k-points): 3.6 to 4.7 min each on 16 vCPUs (Intel Xeon), summing to 12 min.", "Together these used 3.8 vCPU-hours."]}}